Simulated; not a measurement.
{"material": "Zn(0001) on MgWO₄(010) (wolframite structure)", "family": "metal films on oxides and halides", "design": {"metal": "Zn(0001)", "substrate": "MgWO4(010)"}, "interface": "Zn(0001) on MgWO₄(010) (wolframite structure)", "metal_structure": "hcp", "model": "A clean film on a clean face, at 0 K. It is strained to a common cell with at least six of its atoms to a layer, and never to a smaller one or a multiple of that, even where the two lattices match, so it usually meets the face at many different sites. The work of adhesion is the work to part them, or twice the metal's surface energy if that is less. The contact angle follows from it by the Young–Dupré equation.", "method": "r²SCAN+rVV10 with PAW at 450 eV, in the DFT code. The learned potential PET-MAD searched for the face's reconstruction and the film's placing, and DFT relaxed the lowest that it found, with the ceramic's lower half held and the film's outer layers rigid. There is no dipole correction. Each material's crystal and surface energy, and an insulator's band edges, were calculated once beforehand, and aren't among this design's timed runs.", "check_against_measurements": {"summary": "The work of adhesion was compared with published wetting, mostly read at second hand (Harding 1970, Ogino 1973, Li 1992, Gladkikh 2015, and others). Nearly all is of liquid drops, whose works were divided by 0.78, the median ratio of the liquids' measured tensions to the calculated surface energies. On 46 pairs, changes were 0.73 J/m² off, against 0.84 for predicting none, but changes of substrate alone were no better than predicting none, and Fe, Co and Ni on silica came out about 1 J/m² too low. So the least change is supported only for a change of metal. A single contact angle, fitted to all pairs, does better, at 0.60. Pairs that reacted in the laboratory were left out, though some are allowed here, such as Ti on MgO. The angle was not scored, and the height and the barrier are unchecked. Three pairs that were found later, on Y₂O₃ and BaTiO₃, were missed by 0.4 to 0.6 J/m², and leave those figures nearly as they are. Only 16 of the listed crystals were compared, so the rest are unchecked, as are films of Sb, Bi and compounds.", "properties": {"work of adhesion": {"bar": "missed, with an error in a change of 0.73 J/m² where at most 0.45 was allowed, and 73% of signs right where 80% were needed", "least_change_taken_as_resolved": "0.8 J/m²"}}, "failed": {"a work of adhesion's change between two substrates": "an error in a change of 0.68 J/m², against a bar of 0.45 and 0.60 for predicting no change"}}, "warnings": ["A barrier below about 1 eV may be no barrier at all, since r²SCAN's Fermi level stops near its own conduction edge, which lies up to 0.8 eV below HSE06's.", "There is no Hubbard U, and no spin unless the metal is a magnet, so electrons that pass to the oxide's cations are poorly described."], "work_of_adhesion_J_per_m2": 0.43, "work_to_part_J_per_m2": 0.43, "work_to_part_before_sides_relax_J_per_m2": 0.48, "work_to_part_by_PET_MAD_J_per_m2": 0.16, "given_back_as_sides_relax_J_per_m2": {"film": 0.03, "ceramic": 0.03}, "contact_angle_degrees": 105, "metal_surface_energy_J_per_m2": 0.58, "ceramic_surface_energy_mean_of_both_faces_J_per_m2": 0.84, "first_layer_above_highest_ceramic_atom_angstrom": 2.69, "first_layer_to_nearest_ceramic_atom": {"Zn–O": {"least_angstrom": 2.33, "mean_angstrom": 3.06, "film_atoms": 15, "film_atoms_near_the_least": 2, "near_means_within_angstrom": 0.35}, "Zn–Mg": {"least_angstrom": 3.31, "mean_angstrom": 3.71, "film_atoms": 15, "film_atoms_near_the_least": 9, "near_means_within_angstrom": 0.35}, "Zn–W": {"least_angstrom": 3.69, "mean_angstrom": 4.28, "film_atoms": 15, "film_atoms_near_the_least": 4, "near_means_within_angstrom": 0.35}}, "in_the_top_angstrom_of_a_cell_of_the_bare_face": "2 O and 1 Mg", "area_angstrom2": 91.7, "film_principal_strains": [0.0454, -0.0145], "angle_as_laid_between_film_shortest_in_plane_bond_and_face_shortest_repeat_degrees": 14.7, "k_mesh": [3, 3, 1], "electron_barrier_with_HSE06_edges_eV": 0.96, "ceramic_HSE06_gap_on_its_mesh_eV": 4.88, "barrier_range_over_the_middle_atoms_eV": 0.14, "barrier_definition": "The bulk's HSE06 conduction edge, lined up on the electrostatic potential at the slab's middle atoms, less the slab's r²SCAN+rVV10 Fermi level. The range is the span of those atoms' line-ups. That span is between single sites of a thin, relaxed slab, and isn't the mean's error. In 173 test designs the innermost atoms alone moved the mean by at most about 0.25 eV.", "bulk_HSE06_and_r2SCAN_edges_seconds_on_16_CPUs": 31, "crystals": ["MgWO₄ is indexed in P2/c, with a = 4.668 Å, b = 5.663 Å, c = 4.911 Å, β = 90.5°, as DFT relaxed it. It started from the Crystallography Open Database's entry 9013903, which PET-MAD relaxed first."], "structure_relaxed_by_PET_MAD": {"cell_angstrom": [[-0.076, 9.337, 0.0], [-9.821, 0.0, 0.0], [0.0, 0.0, 30.996]], "elements": ["O", "O", "O", "O", "O", "O", "O", "O", "Mg", "Mg", "Mg", "Mg", "W", "W", "W", "W", "O", "O", "O", "O", "O", "O", "O", "O", "O", "O", "O", "O", "O", "O", "O", "O", "W", "W", "W", "W", "Mg", "Mg", "Mg", "Mg", "O", "O", "O", "O", "O", "O", "O", "O", "O", "O", "O", "O", "O", "O", "O", "O", "Mg", "Mg", "Mg", "Mg", "W", "W", "W", "W", "O", "O", "O", "O", "O", "O", "O", "O", "O", "O", "O", "O", "O", "O", "O", "O", "W", "W", "W", "W", "Mg", "Mg", "Mg", "Mg", "O", "O", "O", "O", "O", "O", "O", "O", "Zn", "Zn", "Zn", "Zn", "Zn", "Zn", "Zn", "Zn", "Zn", "Zn", "Zn", "Zn", "Zn", "Zn", "Zn", "Zn", "Zn", "Zn", "Zn", "Zn", "Zn", "Zn", "Zn", "Zn", "Zn", "Zn", "Zn", "Zn", "Zn", "Zn", "Zn", "Zn", "Zn", "Zn", "Zn", "Zn", "Zn", "Zn", "Zn", "Zn", "Zn", "Zn", "Zn", "Zn", "Zn", "Zn", "Zn", "Zn", "Zn", "Zn", "Zn", "Zn", "Zn", "Zn", "Zn", "Zn", "Zn", "Zn", "Zn", "Zn"], "positions_angstrom": [[-2.103, 1.219, 5.506], [-7.014, 1.219, 5.506], [-2.141, 5.887, 5.506], [-7.052, 5.887, 5.506], [-0.366, 3.472, 5.5], [-5.276, 3.472, 5.5], [-0.404, 8.141, 5.5], [-5.315, 8.141, 5.5], [-3.67, 0.012, 6.029], [-8.58, 0.012, 6.029], [-3.708, 4.68, 6.029], [-8.618, 4.68, 6.029], [-1.236, 2.351, 6.571], [-6.146, 2.351, 6.571], [-1.274, 7.019, 6.571], [-6.184, 7.019, 6.571], [-4.637, 1.311, 7.076], [-9.547, 1.311, 7.076], [-4.675, 5.98, 7.076], [-9.586, 5.98, 7.076], [-2.75, 3.373, 7.076], [-7.661, 3.373, 7.076], [-2.789, 8.041, 7.076], [-7.699, 8.041, 7.076], [-0.32, 3.356, 8.261], [-5.231, 3.356, 8.261], [-0.358, 8.024, 8.261], [-5.269, 8.024, 8.261], [-2.169, 1.317, 8.265], [-7.08, 1.317, 8.265], [-2.207, 5.986, 8.265], [-7.118, 5.986, 8.265], [-3.699, 2.331, 8.715], [-8.609, 2.331, 8.715], [-3.737, 7.0, 8.715], [-8.648, 7.0, 8.715], [-1.228, 0.0, 9.537], [-6.138, 0.0, 9.537], [-1.266, 4.668, 9.537], [-6.176, 4.668, 9.537], [-2.97, 3.535, 9.818], [-7.88, 3.535, 9.818], [-3.008, 8.203, 9.818], [-7.918, 8.203, 9.818], [-4.434, 1.134, 9.818], [-9.345, 1.134, 9.818], [-4.473, 5.802, 9.818], [-9.383, 5.802, 9.818], [-1.981, 1.132, 11.2], [-6.891, 1.133, 11.206], [-2.015, 5.806, 11.213], [-6.939, 5.809, 11.218], [-0.513, 3.536, 11.206], [-5.423, 3.537, 11.203], [-0.536, 8.195, 11.223], [-5.461, 8.199, 11.212], [-3.683, 0.007, 11.451], [-8.588, 0.005, 11.455], [-3.718, 4.657, 11.448], [-8.634, 4.659, 11.455], [-1.246, 2.33, 12.295], [-6.158, 2.338, 12.297], [-1.29, 7.003, 12.308], [-6.179, 6.994, 12.304], [-4.629, 1.315, 12.764], [-9.538, 1.314, 12.762], [-4.657, 5.983, 12.762], [-9.569, 5.983, 12.806], [-2.776, 3.358, 12.761], [-7.689, 3.355, 12.762], [-2.811, 8.026, 12.767], [-7.724, 8.024, 12.803], [-0.301, 3.369, 13.957], [-5.219, 3.367, 13.96], [-0.324, 8.042, 13.986], [-5.251, 8.026, 13.964], [-2.18, 1.309, 13.952], [-7.098, 1.305, 13.961], [-2.21, 5.99, 13.972], [-7.134, 5.965, 13.975], [-3.697, 2.345, 14.431], [-8.611, 2.34, 14.439], [-3.732, 7.014, 14.453], [-8.635, 7.014, 14.415], [-1.3, 9.356, 15.024], [-6.187, 9.357, 15.001], [-1.263, 4.666, 15.007], [-6.168, 4.662, 15.039], [-2.834, 3.469, 15.52], [-7.752, 3.469, 15.526], [-2.879, 8.148, 15.536], [-7.743, 8.096, 15.579], [-4.545, 1.211, 15.523], [-9.472, 1.214, 15.529], [-4.585, 5.873, 15.528], [-9.504, 5.909, 15.583], [-7.537, 7.935, 17.767], [-4.934, 7.296, 18.417], [-2.257, 6.638, 18.443], [-9.492, 6.007, 17.757], [-6.929, 5.485, 18.474], [-4.243, 4.805, 18.343], [-1.579, 4.17, 18.453], [-8.811, 3.55, 18.415], [-6.172, 2.961, 18.41], [-3.555, 2.301, 18.395], [-10.75, 1.65, 18.368], [-8.104, 1.04, 18.469], [-5.521, 0.432, 18.412], [-2.935, 9.138, 18.33], [-10.108, 8.464, 18.47], [-9.047, 7.465, 20.783], [-6.471, 6.863, 20.769], [-3.82, 6.233, 20.79], [-10.99, 5.611, 20.809], [-8.409, 4.999, 20.76], [-5.768, 4.373, 20.81], [-3.143, 3.742, 20.76], [-10.34, 3.118, 20.796], [-7.717, 2.497, 20.793], [-5.092, 1.88, 20.767], [-2.47, 1.243, 20.825], [-9.666, 0.618, 20.759], [-7.117, 9.331, 20.818], [-4.507, 8.722, 20.778], [-1.865, 8.09, 20.761], [-7.496, 7.902, 23.126], [-4.872, 7.28, 23.126], [-2.248, 6.658, 23.126], [-9.445, 6.035, 23.126], [-6.821, 5.413, 23.126], [-4.197, 4.79, 23.126], [-1.573, 4.168, 23.126], [-8.77, 3.545, 23.126], [-6.146, 2.923, 23.126], [-3.522, 2.3, 23.126], [-10.719, 1.678, 23.126], [-8.095, 1.056, 23.126], [-5.471, 0.433, 23.126], [-2.923, 9.147, 23.126], [-10.12, 8.525, 23.126], [-9.021, 7.488, 25.496], [-6.397, 6.865, 25.496], [-3.772, 6.243, 25.496], [-10.97, 5.62, 25.496], [-8.346, 4.998, 25.496], [-5.722, 4.375, 25.496], [-3.097, 3.753, 25.496], [-10.294, 3.13, 25.496], [-7.67, 2.508, 25.496], [-5.046, 1.886, 25.496], [-2.422, 1.263, 25.496], [-9.619, 0.641, 25.496], [-7.072, 9.355, 25.496], [-4.448, 8.732, 25.496], [-1.824, 8.11, 25.496]]}, "structure_relaxed_by_DFT": {"cell_angstrom": [[-0.076, 9.337, 0.0], [-9.821, 0.0, 0.0], [0.0, 0.0, 30.996]], "elements": ["O", "O", "O", "O", "O", "O", "O", "O", "Mg", "Mg", "Mg", "Mg", "W", "W", "W", "W", "O", "O", "O", "O", "O", "O", "O", "O", "O", "O", "O", "O", "O", "O", "O", "O", "W", "W", "W", "W", "Mg", "Mg", "Mg", "Mg", "O", "O", "O", "O", "O", "O", "O", "O", "O", "O", "O", "O", "O", "O", "O", "O", "Mg", "Mg", "Mg", "Mg", "W", "W", "W", "W", "O", "O", "O", "O", "O", "O", "O", "O", "O", "O", "O", "O", "O", "O", "O", "O", "W", "W", "W", "W", "Mg", "Mg", "Mg", "Mg", "O", "O", "O", "O", "O", "O", "O", "O", "Zn", "Zn", "Zn", "Zn", "Zn", "Zn", "Zn", "Zn", "Zn", "Zn", "Zn", "Zn", "Zn", "Zn", "Zn", "Zn", "Zn", "Zn", "Zn", "Zn", "Zn", "Zn", "Zn", "Zn", "Zn", "Zn", "Zn", "Zn", "Zn", "Zn", "Zn", "Zn", "Zn", "Zn", "Zn", "Zn", "Zn", "Zn", "Zn", "Zn", "Zn", "Zn", "Zn", "Zn", "Zn", "Zn", "Zn", "Zn", "Zn", "Zn", "Zn", "Zn", "Zn", "Zn", "Zn", "Zn", "Zn", "Zn", "Zn", "Zn"], "positions_angstrom": [[-2.103, 1.219, 5.506], [-7.014, 1.219, 5.506], [-2.141, 5.887, 5.506], [-7.052, 5.887, 5.506], [-0.366, 3.472, 5.5], [-5.276, 3.472, 5.5], [-0.404, 8.141, 5.5], [-5.315, 8.141, 5.5], [-3.67, 0.012, 6.029], [-8.58, 0.012, 6.029], [-3.708, 4.68, 6.029], [-8.618, 4.68, 6.029], [-1.236, 2.351, 6.571], [-6.146, 2.351, 6.571], [-1.274, 7.019, 6.571], [-6.184, 7.019, 6.571], [-4.637, 1.311, 7.076], [-9.547, 1.311, 7.076], [-4.675, 5.98, 7.076], [-9.586, 5.98, 7.076], [-2.75, 3.373, 7.076], [-7.661, 3.373, 7.076], [-2.789, 8.041, 7.076], [-7.699, 8.041, 7.076], [-0.32, 3.356, 8.261], [-5.231, 3.356, 8.261], [-0.358, 8.024, 8.261], [-5.269, 8.024, 8.261], [-2.169, 1.317, 8.265], [-7.08, 1.317, 8.265], [-2.207, 5.986, 8.265], [-7.118, 5.986, 8.265], [-3.699, 2.331, 8.715], [-8.609, 2.331, 8.715], [-3.737, 7.0, 8.715], [-8.648, 7.0, 8.715], [-1.228, 0.0, 9.537], [-6.138, 0.0, 9.537], [-1.266, 4.668, 9.537], [-6.176, 4.668, 9.537], [-2.97, 3.535, 9.818], [-7.88, 3.535, 9.818], [-3.008, 8.203, 9.818], [-7.918, 8.203, 9.818], [-4.434, 1.134, 9.818], [-9.345, 1.134, 9.818], [-4.473, 5.802, 9.818], [-9.383, 5.802, 9.818], [-1.98, 1.132, 11.185], [-6.892, 1.133, 11.189], [-2.017, 5.804, 11.193], [-6.934, 5.805, 11.196], [-0.513, 3.531, 11.187], [-5.425, 3.532, 11.183], [-0.544, 8.194, 11.197], [-5.463, 8.196, 11.191], [-3.682, 0.001, 11.477], [-8.59, 0.0, 11.48], [-3.722, 4.663, 11.474], [-8.635, 4.664, 11.481], [-1.247, 2.331, 12.291], [-6.159, 2.336, 12.291], [-1.287, 7.0, 12.299], [-6.188, 6.997, 12.297], [-4.622, 1.318, 12.73], [-9.531, 1.318, 12.733], [-4.655, 5.986, 12.735], [-9.567, 5.984, 12.758], [-2.784, 3.348, 12.728], [-7.696, 3.348, 12.733], [-2.82, 8.015, 12.738], [-7.73, 8.017, 12.755], [-0.318, 3.369, 13.937], [-5.231, 3.369, 13.932], [-0.345, 8.04, 13.951], [-5.266, 8.029, 13.942], [-2.176, 1.3, 13.934], [-7.09, 1.3, 13.939], [-2.208, 5.973, 13.946], [-7.129, 5.96, 13.949], [-3.702, 2.336, 14.4], [-8.615, 2.334, 14.408], [-3.737, 7.002, 14.417], [-8.644, 7.006, 14.404], [-1.306, 9.344, 15.067], [-6.203, 9.345, 15.049], [-1.269, 4.663, 15.059], [-6.175, 4.658, 15.072], [-2.862, 3.47, 15.482], [-7.781, 3.47, 15.496], [-2.899, 8.139, 15.499], [-7.788, 8.117, 15.523], [-4.545, 1.204, 15.483], [-9.456, 1.2, 15.491], [-4.578, 5.865, 15.496], [-9.491, 5.892, 15.538], [-7.531, 7.906, 17.932], [-4.923, 7.284, 18.28], [-2.274, 6.627, 18.298], [-9.473, 6.018, 17.865], [-6.886, 5.43, 18.331], [-4.234, 4.787, 18.222], [-1.579, 4.159, 18.314], [-8.803, 3.537, 18.236], [-6.163, 2.934, 18.271], [-3.543, 2.291, 18.28], [-10.752, 1.65, 18.252], [-8.112, 1.05, 18.295], [-5.506, 0.424, 18.278], [-2.948, 9.134, 18.234], [-10.137, 8.482, 18.32], [-9.054, 7.467, 20.628], [-6.46, 6.867, 20.596], [-3.822, 6.232, 20.616], [-10.994, 5.616, 20.626], [-8.408, 4.996, 20.58], [-5.766, 4.375, 20.641], [-3.138, 3.747, 20.598], [-10.332, 3.121, 20.632], [-7.709, 2.504, 20.612], [-5.093, 1.88, 20.606], [-2.459, 1.248, 20.651], [-9.66, 0.624, 20.594], [-7.122, 9.333, 20.616], [-4.498, 8.725, 20.63], [-1.865, 8.096, 20.598], [-7.531, 7.9, 22.918], [-4.907, 7.278, 22.918], [-2.282, 6.656, 22.918], [-9.48, 6.033, 22.918], [-6.856, 5.411, 22.918], [-4.232, 4.788, 22.918], [-1.607, 4.166, 22.918], [-8.804, 3.543, 22.918], [-6.18, 2.921, 22.918], [-3.556, 2.298, 22.918], [-10.753, 1.676, 22.918], [-8.129, 1.054, 22.918], [-5.505, 0.431, 22.918], [-2.958, 9.145, 22.918], [-10.155, 8.523, 22.918], [-9.055, 7.485, 25.288], [-6.431, 6.863, 25.288], [-3.807, 6.24, 25.288], [-11.004, 5.618, 25.288], [-8.38, 4.996, 25.288], [-5.756, 4.373, 25.288], [-3.132, 3.751, 25.288], [-10.329, 3.128, 25.288], [-7.705, 2.506, 25.288], [-5.081, 1.884, 25.288], [-2.457, 1.261, 25.288], [-9.654, 0.639, 25.288], [-7.106, 9.353, 25.288], [-4.482, 8.73, 25.288], [-1.858, 8.108, 25.288]]}, "run_times": ["search of a film's placings with PET-MAD (156 atoms): 159 s on 16 vCPUs (AMD EPYC).", "r²SCAN+rVV10 relaxation of a slab, 5 runs (60 to 156 atoms): 41 to 903 s each on 16 vCPUs (AMD EPYC, Intel Xeon).", "r²SCAN+rVV10 levels of a slab (156 atoms): 248 s on 16 vCPUs (AMD EPYC)."]}